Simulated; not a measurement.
{"formula": "AgInGeS4", "space_group": "I-4", "property": "electronic permittivity and Born charges", "method": {"name": "HSE06 perturbation theory, with the ions held, on the structure from r²SCAN", "program": "dft", "known_error": "In our tests of HSE06 on 19 crystals without moments, the electronic permittivity was typically 2% from the measured one, and at worst 35% too low."}, "notes": ["The indices and the reflectance, at normal incidence, hold well below the gap and above the vibrations, and the polarisability is by Clausius and Mossotti's relation. A single permittivity is a mean over directions, and the single index and the reflectance follow from the mean electronic permittivity. The principal indices are listed lowest first, and the birefringence is their spread.", "Tensors have x along a and y in the plane of a and b, and a Born tensor is that of the atom at its site's listed position, with a row for each direction of the field.", "The structure's stability wasn't tested in HSE06.", "The remaining notes are on the crystal's structure and ground state.", "r²SCAN puts Cu's and Ag's filled d levels too high, so such a compound's gap is typically 0.6 to 1.1 eV too narrow, and can close."], "caution": "Some of these results are doubtful; see the notes after them.", "values": {"electronic_permittivity": 5.65, "refractive_index": 2.38, "principal_refractive_indices": [2.369, 2.381, 2.381], "birefringence": 0.011, "reflectance_below_the_gap": 0.166, "electronic_polarisability_Å3_per_formula_unit": 23.9, "electronic_permittivity_tensor": [[5.67, 0, 0], [0, 5.67, 0], [0, 0, 5.61]], "born_charges_e": [{"site": "Ag", "mean": 1.02, "tensor": [[1.17, -0.11, 0], [0.11, 1.17, 0], [0, 0, 0.72]]}, {"site": "In", "mean": 2.98, "tensor": [[2.78, -0.42, 0], [0.42, 2.78, 0], [0, 0, 3.38]]}, {"site": "Ge", "mean": 2.94, "tensor": [[2.9, 0.89, 0], [-0.89, 2.9, 0], [0, 0, 3.01]]}, {"site": "S", "mean": -1.74, "tensor": [[-2.01, -0.38, -0.76], [-0.2, -1.42, 0], [-0.67, 0.08, -1.78]]}]}, "structure": {"cell": {"a": 5.607, "c": 10.465}, "sites": [["Ag", "2a", 0, 0, 0], ["In", "2c", 0, 0.5, 0.25], ["Ge", "2b", 0, 0, 0.5], ["S", "8g", 0.2065, 0.2424, 0.6277]], "relaxed_in": "r²SCAN", "starting_structure": "a calculated one, made by putting other elements into a structure from the Materials Project or the Crystallography Open Database and relaxing it with the learned potential PET-OMat"}, "ground_state": {"method": "r²SCAN", "program": "dft", "energy_above_hull_meV_per_atom": 0, "magnetic_order": "none"}, "notes_on_the_results": {"notes": ["Those differ slightly, which adds to the error of any difference between the runs, and can by itself fail a check.", "The field's first k-mesh was too coarse, so HSE06's response is from a finer one."]}, "run_times": {"this_property": ["HSE06 single point (7 atoms, 32 k-points): 8 s on 16 vCPUs (Intel Xeon).", "HSE06 DFPT permittivity and Born charges with their ground state (7 atoms, 32 k-points): 4.7 min on 16 vCPUs (Intel Xeon).", "r²SCAN DFPT permittivity and Born charges with their ground state (7 atoms, 32 k-points): 66 s on 4 vCPUs (Intel Xeon).", "r²SCAN DFPT permittivity and Born charges with their ground state (7 atoms, 5×5×5 k-mesh, further k-points of its own for the field's response): 28 s on 16 vCPUs (Intel Xeon).", "HSE06 DFPT permittivity and Born charges with their ground state (7 atoms, 5×5×5 k-mesh, further k-points of its own for the field's response): 61 s on 32 vCPUs (Intel Xeon).", "Together these used 2.0 vCPU-hours."]}}